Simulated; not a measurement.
{"formula": "In7Sb", "space_group": "Fm-3m", "property": "plasma frequency and Fermi velocity", "method": {"name": "r²SCAN", "program": "The DFT code and BoltzTraP2 26.3.1", "known_error": "In our tests on 28 metals, its plasma frequencies missed the measured ones by 13% in the median and were mostly too high, most of all in the magnets Fe and FeSn, at 1.7 and 2.6 times the measured."}, "notes": ["BoltzTraP2 interpolated the bands from 1540 irreducible k-points. The sums over the Fermi surface are at 300 K, without spin–orbit coupling. The plasma frequency is Drude's, unscreened. All electrons are taken to have one mean free path λ, which isn't calculated. Correlations that make electrons heavier are left out."], "structure": {"cell": {"a": 9.496}, "sites": [["In", "4a", 0, 0, 0], ["In", "24d", 0, 0.25, 0.25], ["Sb", "4b", 0.5, 0.5, 0.5]], "relaxed_in": "r²SCAN", "starting_structure": "a calculated one from the Alexandria database"}, "values": {"plasma_frequency_eV": 6.82, "rms_fermi_velocity_1e5_m_per_s": 10.1, "resistivity_times_mean_free_path_1e-16_ohm_m2": 11.7}, "ground_state": {"method": "r²SCAN", "program": "dft", "energy_above_hull_meV_per_atom": 110, "magnetic_order": "none"}, "notes_on_the_results": {"notes": ["On their own k-mesh, these sums have 0.46 states per eV and atom at the Fermi level."]}, "run_times": {"this_property": ["r²SCAN single point with band energies, 3 runs (8 atoms, 6×6×6 k-mesh): from 8 s (bands at 45 k-points) to 15 s (bands at 104 k-points) on 4 vCPUs (AMD EPYC), summing to 32 s.", "r²SCAN single point with band energies, 8 runs (8 atoms, 6×6×6 k-mesh): from 8 s (bands at 249 k-points) to 28 s (bands at 1,540 k-points) on 16 vCPUs (AMD EPYC), summing to 2.1 min.", "BoltzTraP2, band interpolation and Boltzmann transport, 6 runs (8 atoms): from 14 s (5 bands, 20 irreducible k-points) to 57 s (6 bands, 1,540 irreducible k-points) on 4 vCPUs (AMD EPYC), summing to 2.2 min.", "Together these used 45 vCPU-minutes."]}}